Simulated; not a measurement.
{"material": "amorphous Si₈₈Al₁₂ oxynitride with 66% N", "nominal_atomic_percent": {"Al": 4.88, "N": 39.16, "O": 20.17, "Si": 35.79}, "how_its_cells_were_made": "The learned potential PET-MAD-S 1.6 cooled 6 melts of about 100 atoms (starting temperature 3700 to 4200 K) at 82 to 91 K/ps, with its pressure corrected to DFT's, to 45% of their starting temperature, and then to 300 K in a few ps. VASP, in r²SCAN+rVV10 without spin, then relaxed each glass's atoms and volume at 0 K. Springs kept the hot anions from pairing. So fast a quench leaves more disorder than a real glass has, and the composition may really crystallise or unmix.", "cell": "Number 3 of 6. One cell's values scatter about the glass's.", "atoms_in_the_cell": {"Al": 5, "N": 39, "O": 21, "Si": 36}, "structure": {"method": "A learned potential's quench, last relaxed in r²SCAN+rVV10 by our DFT code.", "cubic_cell_side_angstrom": 10.418, "positions_angstrom": {"Al": [[3.75, 9.55, 9.54], [9.77, 2.9, 10.39], [5.13, 6.35, 6.37], [8.83, 2.29, 7.49], [10.17, 1.52, 4.76]], "N": [[9.3, 4.65, 10.11], [0.8, 6.76, 0.48], [7.63, 8.49, 8.9], [8.79, 6.11, 7.88], [1.67, 9.16, 1.8], [4.96, 8.14, 10.21], [5.99, 6.16, 1.77], [5.04, 8.8, 2.54], [5.38, 7.77, 5.09], [9.21, 3.0, 4.07], [7.33, 3.63, 2.0], [0.89, 4.8, 7.65], [5.64, 4.52, 5.92], [7.79, 6.83, 3.91], [5.05, 9.46, 8.04], [10.15, 8.16, 3.68], [3.4, 5.59, 6.54], [2.77, 1.9, 2.35], [9.27, 5.46, 2.49], [9.99, 5.62, 5.33], [1.97, 8.94, 9.32], [3.65, 2.74, 5.04], [8.43, 7.07, 0.89], [8.72, 1.38, 0.21], [1.14, 7.18, 7.35], [2.64, 8.68, 4.32], [2.37, 4.62, 1.56], [4.96, 3.42, 1.43], [1.49, 0.98, 4.58], [7.6, 3.56, 7.89], [9.87, 9.21, 0.18], [6.13, 6.85, 7.77], [1.43, 3.86, 4.12], [7.28, 9.56, 0.84], [7.42, 9.45, 3.68], [10.28, 2.74, 6.26], [8.03, 8.38, 6.19], [5.74, 1.74, 6.69], [4.22, 0.05, 4.89]], "O": [[3.36, 6.92, 1.35], [3.93, 1.06, 8.62], [10.18, 9.39, 7.55], [10.17, 3.09, 1.64], [2.87, 2.91, 10.14], [6.29, 1.03, 1.72], [6.37, 1.11, 9.32], [9.62, 0.25, 2.58], [8.28, 0.69, 7.23], [2.35, 2.65, 7.62], [9.43, 10.35, 5.11], [1.48, 6.51, 3.25], [3.59, 0.16, 0.56], [2.15, 9.78, 6.75], [5.95, 2.02, 3.94], [6.69, 4.93, 9.93], [10.26, 2.46, 8.71], [0.94, 0.96, 0.65], [4.82, 3.53, 8.38], [2.81, 5.79, 9.32], [3.74, 5.15, 3.92]], "Si": [[2.26, 5.86, 7.74], [7.01, 8.1, 4.78], [5.86, 8.2, 8.81], [6.01, 3.44, 7.19], [2.35, 2.34, 3.99], [4.37, 8.83, 4.2], [0.85, 3.15, 7.59], [9.87, 0.33, 0.92], [1.29, 8.83, 7.76], [7.2, 0.74, 0.21], [2.31, 0.41, 1.45], [8.05, 4.85, 8.94], [8.99, 3.67, 2.55], [3.54, 2.61, 8.71], [6.44, 9.74, 2.29], [9.72, 5.94, 0.75], [4.0, 4.4, 5.39], [1.01, 8.51, 0.27], [2.36, 5.97, 0.47], [6.07, 2.55, 2.44], [2.27, 5.09, 3.22], [2.51, 10.17, 5.21], [8.91, 9.77, 6.65], [9.5, 6.55, 3.97], [3.25, 3.17, 1.27], [5.43, 0.65, 8.02], [10.32, 3.96, 4.96], [4.88, 7.5, 1.32], [4.93, 1.59, 5.18], [10.29, 6.03, 7.04], [1.46, 8.17, 3.21], [7.72, 7.38, 7.6], [7.62, 6.44, 2.27], [8.32, 8.51, 0.01], [6.18, 4.61, 1.02], [9.14, 9.55, 3.64]]}}, "density": {"method": "The volume that VASP's r²SCAN+rVV10 gave after the learned potential's quench.", "known_error": "It was 4% from the measured density (root mean square) in 45 oxide glasses and dense films.", "g_per_cm3": 2.98}, "thermal_conductivity": {"method": "Calculated by the harmonic theory of Allen and Feldman, in r²SCAN+rVV10 without spin, by our plane-wave PAW DFT code. That relaxed the cell's atoms again at its volume, to 0.003 eV/Å, and found its force constants by perturbation theory, at 500 eV and Γ. They were interpolated to 4×4×4 wavevectors, with the long-ranged forces of the Born charges. A mode's diffusivity sums its couplings to the others by the heat flux, and we gave that sum's delta function a Gaussian's standard deviation of 1.7 meV, which is four spacings of the lower half of the modes. The modes have Bose–Einstein statistics, and the structure is frozen at every temperature. Anharmonicity, the long free paths of sound waves, any electrons' heat and a film's interfaces are left out.", "known_error": "It usually reads low, and it failed its check on films. For about 55 bulk oxide glasses at room temperature, it gave a median 0.8 of the measured value, and 0.65 to 1.1 for eight in ten. About a quarter of those were measured as diffusivities, which we multiplied by our own heat capacities. For 19 oxide and nitride films the median was 0.8 too, but that range was 0.5 to 1.6, and it predicted the changes between one laboratory's films no better than assuming none. In–Zn and In–Ga–Zn oxides read 0.45 to 0.75, and no oxide of Hf or Zr could be checked. Other temperatures are nearly unchecked, and the cold values can be much lower still, as Si₃N₄'s was at 100 K.", "cautions": ["Some of these results are doubtful; see the notes after them."], "at_300_k_w_per_m_k": 1.36, "along_x_y_and_z_at_300_k_w_per_m_k": [1.32, 1.42, 1.34], "by_temperature_w_per_m_k": {"100 K": 0.505, "150 K": 0.814, "200 K": 1.05, "250 K": 1.23, "300 K": 1.36, "400 K": 1.54, "500 K": 1.64, "600 K": 1.71}, "notes_on_the_results": {"cautions": ["In this cell, halving or doubling the Gaussian changes the value at 100 K by 18%."]}}, "dielectric_response": {"method": "Perturbation theory in r²SCAN+rVV10 by our DFT code, on a shifted 2×2×2 mesh, with the ions' part from the harmonic modes at Γ. One soft mode can dominate that part in a cell.", "known_error": "These weren't themselves checked against measurements. In 356 oxide cells both constants were a median 2% above those of a method in VASP, whose static constant erred by about 25% against measured oxides. That one was 1.6 to 1.8 times too high for five of nine films with much La or Zr, and only 0.4 to 0.6 of the four highest measured constants, those of Nb₂O₅, SrTa₂O₆, LaLuO₃ and a bismuth borate.", "electronic_dielectric_constant": 3.51, "static_dielectric_constant": 7.2, "mean_born_charges_e": {"Al": 2.85, "N": -2.31, "O": -1.97, "Si": 3.25}}, "run_times": ["r²SCAN+rVV10 relaxation, perturbation theory with a field and Allen–Feldman sums in our DFT code (101 atoms): 322 s on 16 vCPUs (AMD EPYC)."]}